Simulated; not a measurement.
{"formula": "Cu2NiF9", "space_group": "C2", "property": "surface energy and band edges", "of": {"face": "(1 0 0)", "termination": "F, with CuF at 0.66 Å, F at 1.32 Å and F at 1.44 Å beneath it as cut"}, "method": {"name": "r²SCAN+U (U = 2.4 eV on Ni) on a slab", "program": "dft"}, "notes": ["The cut breaks 11.7 Cu–F (1.86 to 1.88 Å) bonds per nm², for the two new faces together.", "In the slab, the orbitals that have a U started from the crystal's own filling. The free atoms were slightly shaken. The outer ions' other fillings weren't searched, and one may lie lower.", "The slab is bare and stoichiometric. A learned potential (PET-OMat) chose its cut and starting positions, from which r²SCAN+U relaxed it, with its middle held.", "The remaining notes are on the crystal's structure and ground state.", "The crystal's structure is within 0.1 Å of space group P321.", "r²SCAN+U can choose the wrong magnetic order, or give one to a crystal that really has none.", "With a U, an order of the d orbitals can distort a crystal far more than it really does."], "caution": "Some of these results are doubtful; see the notes after them.", "structure": {"cell": {"a": 9.141, "b": 5.261, "c": 6.495, "beta": 90.28}, "sites": [["Cu", "4c", 0.1671, 0, 0.665], ["Ni", "2a", 0, 0.4992, 0], ["F", "2b", 0, 0.9777, 0.5], ["F", "4c", 0.0801, 0.2425, 0.8347], ["F", "4c", 0.0934, 0.7423, 0.8323], ["F", "4c", 0.1633, 0.5143, 0.1708], ["F", "4c", 0.2379, 0.2637, 0.5012]], "relaxed_in": "r²SCAN+U (U = 2.4 eV on Ni)", "starting_structure": "a calculated one, made by putting other elements into a structure from the Materials Project or the Crystallography Open Database and relaxing it with the learned potential PET-OMat", "slab": {"atoms": 72, "thickness_A": 13.7, "surface_cell": {"a": 5.26, "b": 12.99, "gamma": 90.0}}}, "values": {"surface_energy_J_per_m2": null, "ionisation_energy_eV": null, "electron_affinity_eV": null}, "ground_state": {"method": "r²SCAN+U", "program": "dft", "energy_above_hull_meV_per_atom": 58, "magnetic_order": "antiferromagnetic"}, "notes_on_the_results": {"notes": ["The slab, or the cell that it's set against, may not have kept the crystal's state of spins and orbitals. So its figures are unreliable, and none is given as a value.", "The remaining notes are on the crystal's structure and ground state.", "The crystal's relaxation began in space group P321 with 12 atoms in the primitive cell, and didn't keep that symmetry.", "The crystal has moments on Cu, which has no U, and in our tests on such compounds the gap in r²SCAN+U was typically a third of HSE06's."], "on_the_method": {"known_error": "None applies, since it gives no value."}}, "run_times": {"this_property": ["The learned potential PET-OMat, first guess at the structure, which DFT may not use (24 atoms): 10 s on 4 vCPUs (AMD EPYC).", "The learned potential PET-OMat, screening and relaxations of candidate slabs, 4 runs (at most 96 atoms): from 2.2 min (1 face) to 17 min (13 faces) on 16 vCPUs, summing to 28 min.", "r²SCAN+U relaxation in a fixed cell, 7 runs (spin-polarised): from 69 s (24 atoms, 48 k-points, 7 steps) to 8.2 min (72 atoms, 8 k-points, cell with vacuum, 8 steps) on 16 vCPUs, summing to 30 min.", "r²SCAN+U single point, 8 runs (spin-polarised): from 13 s (24 atoms, 48 k-points) to 19 min (120 atoms, 8 k-points, cell with vacuum) on 16 vCPUs, summing to 37 min.", "r²SCAN+U single point with band energies (24 atoms, 30 k-points, bands at 1 k-point, spin-polarised): 26 s on 4 vCPUs (AMD EPYC).", "HSE06 single point with band energies (24 atoms, 30 k-points, bands at 8 k-points, spin-polarised): 3.0 min on 16 vCPUs (AMD EPYC).", "Together these used 26 vCPU-hours.", "These runs were for 3 cuts of its faces together."]}}